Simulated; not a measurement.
{"formula": "RbCuPdF5", "space_group": "Pnma", "property": "Bader charges", "method": {"name": "r²SCAN+U (U = 3 eV on Cu), with Bader's analysis of the density", "program": "our DFT code", "known_error": "In our tests on over 100 crystals, our DFT code's and VASP's mean charges of an element differed by 0.01 e in the median, and by about 0.3 e at most, in perchlorates, where our DFT code's match a calculation with all the electrons."}, "notes": ["Sites are numbered by element in the order of the structure's list, and are given only where an element's atoms differ by 0.05 e or more.", "A Bader charge is not an oxidation state: in a salt it's usually smaller, and in an alloy it also counts how the atoms share the space.", "Our own script averages the atoms' charges, and gives any maximum of the density on a bond between two like atoms of a non-metal or metalloid to those atoms.", "The remaining notes are on the crystal's structure and ground state.", "In our tests on five chlorides and bromides, the gap in r²SCAN with a U was up to 1.5 eV too narrow. We have tested no fluoride, whose gap may be several eV too narrow.", "r²SCAN+U can choose the wrong magnetic order, or give one to a crystal that really has none.", "Where Cu is beyond divalent, the gap and the moments can be false: r²SCAN with a U gave both to LaCuO₃, whose films are paramagnetic metals (Wang et al., arXiv:2504.07369, 2025)."], "structure": {"cell": {"a": 6.243, "b": 7.174, "c": 10.775}, "sites": [["Rb", "4c", 0.027, 0.25, 0.3511], ["Cu", "4a", 0, 0, 0], ["Pd", "4c", 0.1962, 0.25, 0.7], ["F", "4c", 0.0324, 0.25, 0.0641], ["F", "8d", 0.1693, 0.05, 0.8231], ["F", "8d", 0.2195, 0.057, 0.5678]], "relaxed_in": "r²SCAN+U (U = 3 eV on Cu)", "starting_structure": "a calculated one from the Materials Project"}, "values": {"mean_charges_e": {"Rb": 0.92, "Cu": 1.45, "Pd": 1.11, "F": -0.7}, "charges_of_unlike_sites_e": {"F1": -0.74, "F2": -0.69, "F3": -0.68}, "mean_basin_volumes_Å3": {"Rb": 24.8, "Cu": 8.8, "Pd": 17.4, "F": 13.8}}, "ground_state": {"method": "r²SCAN+U", "program": "our DFT code", "energy_above_hull_meV_per_atom": 12, "magnetic_order": "antiferromagnetic"}, "run_times": {"this_property": ["Our DFT code, r²SCAN+U single point with Bader charges (32 atoms, 90 k-points, spin-polarised): 79 s on 16 vCPUs (AMD EPYC)."]}}